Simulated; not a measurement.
{"formula": "Rb2Nd2US6", "space_group": "C2/m", "property": "magnetic ground state among collinear orders", "method": {"name": "r²SCAN+rVV10", "program": "Our DFT code, and our DFT code for spin–orbit coupling", "known_error": "On compounds of Ce, Yb and the actinides in our tests, it told rightly whether a magnet has a net moment or is an antiferromagnet in 29 of 41, and gave moments to 30 of 43 that have no magnetic order. Its competing phases and elements may have used any of our builds. Put on one zero, their energies agreed within 0.13 meV per atom in nine of ten, but about one magnetic run in fifty ended in another state."}, "notes": ["The moments are spins alone, and a site's is that within a sphere whose radius is about 0.4 of its atom's shortest bond.", "The values with spin–orbit coupling rest on a further run, with no atom moved and the spins started along c. All the others leave it out. A small change in an actinide's spin doesn't show that the coupling matters little.", "Nd is calculated as trivalent, with its 4f electrons held in the core, so their moment and levels are left out. Its PAW file is pslibrary's, regenerated with an added f projector that was set by agreement with VASP.", "A partly filled 5f shell has several states in r²SCAN, and a calculation can end in one that is up to 0.1 eV per atom above the lowest, with another gap and another ranking of the magnetic orders.", "The moments on uranium are the spins alone, without the orbital moment, which opposes the spin and is usually as large or larger. The real moments on uranium, and their order, may be quite different, or they may vanish.", "The fillings of the 5f orbitals in these states weren't compared, so some of the difference between them may not be a coupling of the spins.", "r²SCAN puts the filled 5f levels of uranium too high and the empty ones too low, so the real gap may be much wider than r²SCAN's."], "caution": "Some of these results are doubtful; see the notes after them.", "values": {"magnetic_order_without_4f_moments": "antiferromagnetic", "kind_of_order_is_decided_in_this_method": true, "net_moment_without_4f_moments_μB_per_formula_unit": 0.0, "site_moments_without_4f_moments_μB": {"U": [1.9, -1.9]}, "with_spin_orbit": {"sizes_of_spin_moments_without_4f_moments_μB": {"U": 1.77}}, "without_it_on_the_same_k_points": {"sizes_of_spin_moments_without_4f_moments_μB": {"U": 1.9}}, "list_of_orders": [{"order": "the ground state's order (spins opposed in half of the U–U pairs at 7.12 Å, all at 7.15 Å and none at 8.11 Å)", "energy_meV_per_magnetic_atom": -52}, {"order": "spins opposed in half of the U–U pairs at 7.12 Å, all at 7.15 Å and all at 8.11 Å", "energy_meV_per_magnetic_atom": -52}, {"order": "parallel spins", "energy_meV_per_magnetic_atom": 0}, {"order": "spins opposed in none of the U–U pairs at 7.12 Å, none at 7.15 Å and all at 8.11 Å", "energy_meV_per_magnetic_atom": 0.0}, {"order": "spins opposed in all of the U–U pairs at 7.12 Å, none at 7.15 Å and all at 8.11 Å", "energy_meV_per_magnetic_atom": 0.1}]}, "structure": {"cell": {"a": 7.159, "b": 12.366, "c": 8.093, "beta": 107.48}, "sites": [["Rb", "4g", 0, 0.1699, 0], ["Nd", "4h", 0, 0.3338, 0.5], ["U", "2c", 0, 0, 0.5], ["S", "4i", 0.2524, 0, 0.3084], ["S", "8j", 0.2247, 0.1618, 0.6922]], "relaxed_in": "r²SCAN+rVV10", "starting_structure": "a calculated one from the Alexandria database"}, "ground_state": {"method": "r²SCAN+rVV10", "program": "Our DFT code, and our DFT code for spin–orbit coupling", "energy_above_hull_meV_per_atom": 26}, "notes_on_the_results": {"notes": ["The earlier builds can't add it with PAW files that hold 4f electrons in the core. The runs started from the ground state's moments, but not from its filling of the f orbitals, and may have ended in another. The two runs' gaps are 0.82 eV with the coupling and 0.91 eV without it, and the gap that is given adds that change to the ground state's own. The run with the coupling was started afresh, and also from the state without it. The starts ended within 0.1 meV per atom of each other, and the first is given. The spins' common axis was held where it started, and another may be lower in energy.", "By their coarse meshes of k-points, the list's energies can be several meV off.", "Spins are opposed in 2/3 of the U–U pairs at 7.15 Å and in none at 8.09 Å. The spins form alternating (110) layers, 6.0 Å apart. With its spins parallel, the net moment is 2.00 μB per formula unit, which counts the spin outside the spheres too.", "This is the lowest state found from seven collinear starts. The list's distances and energies, per U, are from rougher runs with fewer k-points, on the structure relaxed from parallel spins. With the two compared states relaxed and with the full k-points, this state lies 56 meV per U below parallel spins. The list leaves out further states, from +0.1 up.", "In its magnetic order, a distortion strains the crystal by up to 0.2%, which is averaged out in the structure that is given."]}}